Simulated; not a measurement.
{"formula": "Ag2Sn", "space_group": "C2/m", "property": "plasma frequency and Fermi velocity", "method": {"name": "r²SCAN", "program": "The DFT code and BoltzTraP2 26.3.1", "known_error": "In our tests on 28 metals, its plasma frequencies missed the measured ones by 13% in the median and were mostly too high, most of all in the magnets Fe and FeSn, at 1.7 and 2.6 times the measured."}, "notes": ["BoltzTraP2 interpolated the bands from 3682 irreducible k-points. The sums over the Fermi surface are at 300 K, without spin–orbit coupling. The plasma frequency is Drude's, unscreened. All electrons are taken to have one mean free path λ, which isn't calculated. Correlations that make electrons heavier are left out.", "The remaining notes are on the crystal's structure and ground state.", "r²SCAN puts grey tin, the reference for Sn, about 0.1 eV per atom too far below white tin, the metal (against the real difference in Mehl et al., arXiv:2010.07168). So a metal's formation energy can be about 0.1 eV too high for each Sn atom, as our fit to measured intermetallics also finds, with a wide scatter. That changes its energy above the hull only where elemental Sn is a competing phase."], "structure": {"cell": {"a": 9.39, "b": 4.225, "c": 6.377, "beta": 109.58}, "sites": [["Ag", "2a", 0, 0, 0], ["Ag", "2c", 0, 0, 0.5], ["Ag", "4i", 0.3332, 0, 0.1642], ["Sn", "4i", 0.3366, 0, 0.69]], "relaxed_in": "r²SCAN", "starting_structure": "a calculated one from the Alexandria database"}, "values": {"plasma_frequency_eV": 6.88, "rms_fermi_velocity_1e5_m_per_s": 11.1, "resistivity_times_mean_free_path_1e-16_ohm_m2": 12.0, "lowest_plasma_frequency_eV": 6.17, "highest_plasma_frequency_eV": 7.45, "resistivity_times_mean_free_path_along_best_axis_1e-16_ohm_m2": 10.4, "resistivity_times_mean_free_path_along_worst_axis_1e-16_ohm_m2": 14.2}, "ground_state": {"method": "r²SCAN", "program": "dft", "energy_above_hull_meV_per_atom": 87, "magnetic_order": "none"}, "notes_on_the_results": {"notes": ["The plasma frequency is 7.45 eV at 11° from c, 6.94 along b and 6.17 at 11° from the normal to the bc plane, with a root mean square of 6.88. On their own k-mesh, these sums have 0.29 states per eV and atom at the Fermi level.", "The resistivity times λ is 10.4 × 10⁻¹⁶ Ω m² at 9° from c, 11.9 along b and 14.2 at 9° from the normal to the bc plane, with a harmonic mean of 12.0."]}, "run_times": {"this_property": ["r²SCAN single point with band energies (6 atoms, 400 k-points, bands at 181 k-points): 51 s on 4 vCPUs (Intel Xeon).", "r²SCAN single point with band energies, 8 runs (6 atoms, 400 k-points): from 8 s (bands at 320 k-points) to 18 s (bands at 1,352 k-points) on 16 vCPUs, summing to 99 s.", "BoltzTraP2, band interpolation and Boltzmann transport, 3 runs (6 atoms, 4 bands): from 10 s (181 irreducible k-points) to 13 s (1,352 irreducible k-points) on 4 vCPUs (AMD EPYC), summing to 33 s.", "BoltzTraP2, band interpolation and Boltzmann transport (6 atoms, 4 bands, 3,682 irreducible k-points): 38 s on 32 vCPUs (AMD EPYC).", "Together these used 52 vCPU-minutes."]}}